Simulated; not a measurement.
{"formula": "La4IrSn", "space_group": "P2_1/m", "property": "magnetic moments under pressure", "method": {"name": "r²SCAN, from cells of slightly less and more volume with the shape and atoms relaxed, at 0 K", "program": "dft", "known_error": "In our tests of r²SCAN on three strongly magnetic metals, the net moment's fall with pressure was within 12% of the measured one in two of them, but three times too small in YFe₂, and in 29 crystals whose d ln m/d ln V was 1 or more, another meta-GGA found no magnetic order in half, and typically differed by a factor of two in the rest."}, "notes": ["The values leave out spin–orbit coupling."], "caution": "Some of these results are doubtful; see the notes after them.", "values": {"log_moment_slope_with_log_volume": null, "hydrostatic_bulk_modulus_GPa": 35.5}, "structure": {"cell": {"a": 6.484, "b": 7.209, "c": 8.413, "beta": 95.16}, "sites": [["La", "2e", 0.102, 0.25, 0.0671], ["La", "2e", 0.8426, 0.25, 0.6267], ["La", "4f", 0.3978, 0.5052, 0.7801], ["Ir", "2e", 0.6811, 0.25, 0.9392], ["Sn", "2e", 0.2868, 0.25, 0.4446]], "relaxed_in": "r²SCAN", "starting_structure": "a calculated one from the Alexandria database"}, "ground_state": {"method": "r²SCAN", "program": "dft", "energy_above_hull_meV_per_atom": 66, "magnetic_order": "antiferromagnetic"}, "notes_on_the_results": {"notes": ["With 2% less and more volume (steps of 0.02 in ln V), and the shape and atoms relaxed, in the same magnetic order, the pressure changes by +0.72 and −0.70 GPa, which is a bulk modulus of 35.5 GPa. Each 1% of volume changes a by 0.59%, b by 0.34% and c by 0.03%, and the angles too.", "The integral of the spin density's size, which is 0.23 μB per atom, changes by −2.07% when squeezed and by +0.95% when stretched. Those make no single slope, as where the spin state changes. The squeezed side alone gives a d ln m/d ln V of 1.04 and the stretched side 0.48, and neither counts as a result.", "Its elastic constants didn't settle whether the structure is mechanically stable, and these results are for it with its symmetry kept.", "The remaining notes are on the crystal's structure and ground state.", "DFT often gives a metal weak moments that the real one lacks, so this one's may not be real."]}, "run_times": {"this_property": ["r²SCAN relaxation in a fixed cell, 9 runs (12 atoms, 252 k-points, spin-polarised): from 5.4 min (3 steps) to 13 min (6 steps) on 16 vCPUs (Intel Xeon), summing to 78 min."]}}